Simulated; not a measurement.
{"material": "amorphous SiO₂/largely crystalline HfO₂ with an oxide layer of 50% Ga and 50% Y", "family": "dipole layers between amorphous silica and largely crystalline hafnia", "design": {"dopant": "Ga", "codopant": "Y", "share": 50}, "added_cations_1e14_per_cm2": {"Ga": 3.63, "Y": 3.63}, "method": "Learned potentials made this structure. NEP89 quenched the two films, and PET-MAD relaxed them, and then, with every mass set to 25 u, melted the middle of the stack at 5000 K, held it at 3200 K for 4.5 ps, cooled it to 1400 K in 9 ps and then to 100 K, and relaxed it. r²SCAN at 500 eV (PAW, Γ point, dipole correction) then relaxed it for up to 12 steps, towards 0.12 eV/Å. Atoms tagged 0 stayed where the potentials put them, and those tagged 2 moved as one body. The undoped stacks' and crystalline oxides' values were calculated beforehand in the DFT code, with the same PAW files. A threshold shift is the vacuum step of a blank, which is the same stack with a layer of HfO₂, less this stack's.", "check_against_measurements": "This method missed its check: for six elements, differences between mean shifts were 0.32 V off, where 0.25 was allowed and predicting no change gives 0.44. That supports a large change's direction, and not its size. The other quantities are unchecked. No measured shift was compared for Ga. Measured with Y alone, in other stacks: −0.14 V for 0.1 nm of its oxide, and −0.22 V for 0.7 nm (Zheng et al., IEEE Transactions on Electron Devices, 2022).", "limits": "There is no silicon channel, gate metal or fixed charge, and the layer was put at the interface by hand. The potentials have no explicit long-range electrostatics. PET-MAD's energies favour large dipoles more than r²SCAN's do, so it probably exaggerates differences between layers. The slab's free faces can set its gap. The melt's height is fixed by an assumed volume for each oxide, which the added thickness mostly repeats.", "note": "This is one small glass. Its step scatters from glass to glass by 0.6 to 1.2 V, depending on the layer, so only the mean of many is a prediction. A state's shares are as the DFT code divides it among the atoms, and another division would give other shares.", "zero_of_the_shifts": "The blank only adds HfO₂ to HfO₂, which should shift nothing, yet its vacuum step lies 0.26 ± 0.05 V from that of the stack with no layer, for an unknown cause. So the zero of these shifts is unsure by about that much, and those from the blank were mostly more negative than the measured ones. This layer's mean shift is negative from the blank and positive from the stack with no layer, so the calculation doesn't show which way it moves a threshold.", "threshold_shift_of_all_cells_V": {"mean": -0.249, "standard_error": 0.071, "cells": 126, "mean_from_the_stack_with_no_layer": 0.009}, "r2SCAN": {"vacuum_step_hafnia_less_silica_eV": -2.365, "slab_gap_eV": 3.437, "highest_filled_state_shares": {"Si": 0.04, "O": 0.95, "Hf": 0.0, "Ga": 0.0, "Y": 0.01}, "lowest_empty_state_shares": {"Si": 0.0, "O": 0.4, "Hf": 0.59, "Ga": 0.0, "Y": 0.0}, "threshold_shift_V": 0.282, "largest_force_left_eV_per_angstrom": 0.065, "dopants": {"Ga": {"effective_coordination_number": 4.38, "oxygen_bond_angstrom": 1.893, "share_of_its_oxygens_on_Si": 0.59, "share_of_its_oxygens_on_Hf": 0.65}, "Y": {"effective_coordination_number": 4.13, "oxygen_bond_angstrom": 2.176, "share_of_its_oxygens_on_Si": 0.76, "share_of_its_oxygens_on_Hf": 0.41}}, "Si_O_Si_bridges": 37, "oxygens_on_one_Si": 23, "O_O_bonds": 0}, "structure_from_the_learned_potentials": {"cell_angstrom": [10.5, 10.5, 29.0], "elements": "Si Si Si O O Si O Si O O O O O Si O Si O Si O O O Si O O Si O O O O O Si Si Si O Si Si O Si O O O O Si O Si O O O O O Si Si O O O Si Si O O O Si O O Si O O O O O O O O Hf O O O Hf O O O O O O O O O O O Hf Hf O O O O Hf O Hf Hf Hf Hf Hf O O O O Hf O Hf O Hf Hf O O O O Hf O O Hf O Hf Hf Hf O O Hf Hf O Hf Hf O O O O Hf O O O O O O O O O Ga O O Y O Ga O O Ga Ga O O O O Y O O Y Y O", "tags": "10000010011110101010001000001111110011000001101000111111111011110110100012221221221222211111122111212121121212221121112221122111221221211122122111111111111111111111", "positions_angstrom": [[0.577, 7.823, 16.106], [4.351, 6.326, 8.93], [2.448, 8.462, 8.081], [2.838, 4.144, 6.241], [7.627, 9.33, 5.383], [5.653, 1.527, 7.831], [5.496, 0.281, 8.859], [7.677, 0.293, 6.078], [6.146, 0.677, 6.511], [9.865, 2.676, 18.309], [9.688, 5.634, 13.704], [4.181, 6.276, 10.607], [9.234, 0.253, 13.754], [7.079, 5.138, 6.184], [1.042, 10.168, 11.471], [1.261, 4.443, 6.491], [2.306, 4.8, 10.278], [0.442, 7.311, 6.432], [4.348, 9.737, 11.11], [1.574, 8.473, 6.698], [0.241, 3.421, 5.69], [9.214, 2.897, 6.006], [9.507, 7.581, 16.13], [8.537, 1.519, 5.347], [8.112, 7.9, 6.014], [5.745, 7.101, 8.772], [7.882, 7.853, 7.634], [10.353, 6.924, 7.883], [0.621, 2.888, 10.32], [1.068, 7.801, 12.204], [9.813, 6.857, 9.447], [0.815, 8.706, 10.824], [8.607, 5.105, 14.808], [10.486, 5.6, 10.193], [7.291, 6.694, 8.624], [4.309, 4.074, 6.92], [3.971, 9.804, 13.791], [10.2, 0.343, 15.158], [3.362, 9.729, 8.429], [4.557, 2.524, 7.232], [8.149, 4.062, 5.622], [8.451, 0.153, 7.496], [8.473, 1.536, 8.364], [9.882, 8.283, 10.249], [4.168, 0.07, 9.692], [7.405, 5.312, 7.775], [1.732, 8.303, 9.557], [3.285, 7.091, 7.996], [7.002, 2.208, 8.434], [9.685, 7.836, 5.579], [4.984, 10.251, 12.563], [3.232, 4.088, 17.437], [8.244, 6.576, 9.859], [1.462, 7.048, 14.877], [4.791, 1.353, 12.663], [7.502, 3.926, 12.391], [4.838, 2.49, 11.501], [8.94, 1.102, 9.819], [6.393, 2.954, 11.611], [4.376, 4.826, 8.354], [3.281, 5.173, 11.456], [9.273, 4.63, 16.192], [4.04, 3.821, 11.89], [0.893, 4.305, 9.713], [0.984, 4.418, 8.111], [4.06, 1.678, 10.253], [6.474, 9.676, 12.873], [9.368, 2.627, 7.604], [3.56, 5.653, 17.049], [7.318, 6.586, 5.449], [1.026, 5.926, 5.853], [5.529, 4.662, 5.994], [1.147, 9.869, 19.545], [3.806, 6.364, 21.83], [6.293, 1.117, 23.589], [3.806, 9.863, 21.832], [3.6, 6.136, 14.917], [6.336, 6.364, 21.633], [1.088, 6.36, 21.654], [5.148, 4.693, 19.933], [6.292, 4.615, 23.587], [3.494, 1.11, 23.65], [4.984, 1.11, 19.819], [8.733, 8.111, 23.653], [1.048, 4.61, 23.61], [6.293, 8.12, 23.583], [9.063, 2.857, 21.838], [2.506, 5.586, 12.894], [6.395, 9.96, 19.443], [7.691, 7.685, 16.873], [5.41, 8.08, 19.937], [7.156, 3.356, 17.508], [5.895, 6.9, 17.767], [6.335, 9.87, 21.629], [2.345, 6.361, 23.233], [2.934, 6.7, 19.516], [3.961, 7.61, 18.13], [1.07, 6.422, 19.396], [10.18, 1.108, 22.133], [6.13, 2.942, 19.289], [7.586, 9.862, 23.217], [5.205, 9.907, 17.772], [1.09, 9.862, 21.652], [10.348, 0.989, 20.052], [6.679, 8.833, 15.392], [2.345, 2.859, 23.233], [2.185, 1.31, 19.075], [10.178, 4.608, 22.136], [7.818, 9.206, 18.292], [7.586, 6.361, 23.22], [2.345, 9.861, 23.234], [9.062, 9.859, 21.836], [0.182, 8.086, 20.052], [1.221, 7.311, 17.502], [6.338, 2.86, 21.63], [0.928, 2.802, 19.552], [3.343, 0.667, 16.44], [7.481, 1.196, 19.159], [7.586, 2.858, 23.219], [3.493, 8.111, 23.649], [4.924, 4.613, 22.114], [8.821, 4.376, 18.129], [6.541, 6.146, 19.575], [1.09, 2.855, 21.651], [3.808, 2.862, 21.834], [9.168, 0.713, 17.984], [4.816, 9.825, 15.736], [4.565, 3.125, 17.74], [4.923, 8.115, 22.111], [4.925, 1.113, 22.113], [2.95, 9.34, 18.811], [1.049, 8.112, 23.61], [8.732, 4.608, 23.651], [10.412, 4.719, 19.852], [10.179, 8.111, 22.135], [1.144, 0.985, 14.227], [2.173, 4.15, 18.686], [3.83, 8.079, 16.113], [1.049, 1.112, 23.61], [8.735, 1.107, 23.652], [10.49, 9.815, 18.023], [9.063, 6.36, 21.841], [3.492, 4.612, 23.648], [6.082, 0.935, 15.174], [3.709, 0.556, 18.377], [7.493, 6.274, 15.159], [8.714, 0.125, 16.064], [6.643, 7.239, 13.325], [4.642, 7.166, 13.69], [1.924, 1.736, 15.827], [7.074, 5.464, 12.264], [0.187, 1.364, 16.384], [7.506, 10.405, 14.527], [0.791, 6.273, 13.236], [4.7, 4.564, 14.855], [0.617, 9.362, 15.384], [7.591, 4.345, 19.774], [8.904, 3.309, 12.042], [9.993, 1.583, 11.502], [8.29, 6.37, 18.403], [7.633, 3.845, 14.191], [1.842, 9.513, 13.483], [5.954, 3.118, 15.659], [2.443, 3.425, 16.161]]}, "structure_after_r2SCAN": {"cell_angstrom": [10.5, 10.5, 29.0], "elements": "Si Si Si O O Si O Si O O O O O Si O Si O Si O O O Si O O Si O O O O O Si Si Si O Si Si O Si O O O O Si O Si O O O O O Si Si O O O Si Si O O O Si O O Si O O O O O O O O Hf O O O Hf O O O O O O O O O O O Hf Hf O O O O Hf O Hf Hf Hf Hf Hf O O O O Hf O Hf O Hf Hf O O O O Hf O O Hf O Hf Hf Hf O O Hf Hf O Hf Hf O O O O Hf O O O O O O O O O Ga O O Y O Ga O O Ga Ga O O O O Y O O Y Y O", "tags": "10000010011110101010001000001111110011000001101000111111111011110110100012221221221222211111122111212121121212221121112221122111221221211122122111111111111111111111", "positions_angstrom": [[0.334, 7.754, 15.774], [4.351, 6.326, 8.93], [2.448, 8.462, 8.081], [2.838, 4.144, 6.241], [7.627, 9.33, 5.383], [5.653, 1.527, 7.831], [5.488, 0.33, 8.906], [7.677, 0.293, 6.078], [6.146, 0.677, 6.511], [9.607, 2.571, 17.94], [9.477, 5.6, 13.369], [4.244, 6.321, 10.616], [9.077, 0.27, 13.44], [7.079, 5.138, 6.184], [0.998, 10.206, 11.344], [1.261, 4.443, 6.491], [2.353, 5.026, 10.065], [0.442, 7.311, 6.432], [4.216, 9.751, 10.996], [1.574, 8.473, 6.698], [0.241, 3.421, 5.69], [9.214, 2.897, 6.006], [9.268, 7.515, 15.74], [8.537, 1.519, 5.347], [8.112, 7.9, 6.014], [5.745, 7.101, 8.772], [7.882, 7.853, 7.634], [10.353, 6.924, 7.883], [0.744, 3.047, 10.475], [0.907, 7.827, 12.032], [9.787, 6.888, 9.415], [0.711, 8.775, 10.685], [8.38, 5.052, 14.434], [10.507, 5.687, 10.237], [7.291, 6.694, 8.624], [4.309, 4.074, 6.92], [3.874, 9.831, 13.572], [10.03, 0.274, 14.836], [3.362, 9.729, 8.429], [4.557, 2.524, 7.232], [8.149, 4.062, 5.622], [8.451, 0.153, 7.496], [8.473, 1.536, 8.364], [9.786, 8.381, 10.09], [4.09, 0.104, 9.609], [7.405, 5.312, 7.775], [1.689, 8.304, 9.509], [3.285, 7.091, 7.996], [7.002, 2.208, 8.434], [9.685, 7.836, 5.579], [4.886, 10.308, 12.382], [2.995, 4.035, 17.086], [8.244, 6.554, 9.856], [1.238, 6.983, 14.586], [4.71, 1.411, 12.498], [7.323, 3.9, 12.043], [4.667, 2.509, 11.295], [9.026, 1.102, 9.784], [6.218, 2.956, 11.25], [4.376, 4.826, 8.354], [3.243, 5.231, 11.349], [9.035, 4.56, 15.82], [3.875, 3.812, 11.76], [0.922, 4.4, 9.707], [0.984, 4.418, 8.111], [3.835, 1.686, 10.111], [6.373, 9.706, 12.611], [9.368, 2.627, 7.604], [3.297, 5.606, 16.735], [7.318, 6.586, 5.449], [1.026, 5.926, 5.853], [5.529, 4.662, 5.994], [0.897, 9.728, 19.148], [3.562, 6.227, 21.427], [6.049, 0.98, 23.186], [3.562, 9.726, 21.429], [3.371, 6.125, 14.618], [6.092, 6.227, 21.229], [0.844, 6.223, 21.25], [4.901, 4.578, 19.54], [6.048, 4.478, 23.184], [3.25, 0.973, 23.247], [4.736, 1.004, 19.44], [8.489, 7.974, 23.25], [0.804, 4.473, 23.206], [6.049, 7.983, 23.179], [8.818, 2.72, 21.435], [2.33, 5.574, 12.705], [6.193, 9.844, 19.076], [7.465, 7.556, 16.504], [5.171, 7.95, 19.551], [6.92, 3.237, 17.107], [5.663, 6.779, 17.381], [6.091, 9.734, 21.225], [2.101, 6.224, 22.83], [2.684, 6.654, 19.174], [3.736, 7.531, 17.787], [0.842, 6.284, 19.014], [9.936, 0.972, 21.73], [5.884, 2.83, 18.88], [7.342, 9.725, 22.814], [4.979, 9.778, 17.469], [0.846, 9.725, 21.249], [10.1, 0.851, 19.647], [6.491, 8.757, 15.071], [2.1, 2.722, 22.829], [1.928, 1.212, 18.69], [9.933, 4.471, 21.732], [7.599, 9.094, 17.931], [7.342, 6.224, 22.816], [2.101, 9.724, 22.83], [8.818, 9.722, 21.433], [-0.065, 7.953, 19.665], [0.955, 7.215, 17.167], [6.093, 2.723, 21.227], [0.677, 2.692, 19.156], [3.173, 0.622, 16.112], [7.234, 1.087, 18.782], [7.341, 2.721, 22.816], [3.249, 7.974, 23.246], [4.68, 4.476, 21.71], [8.572, 4.26, 17.74], [6.301, 6.022, 19.18], [0.846, 2.718, 21.248], [3.564, 2.725, 21.431], [8.94, 0.601, 17.632], [4.688, 9.754, 15.46], [4.32, 3.071, 17.37], [4.679, 7.978, 21.708], [4.681, 0.976, 21.71], [2.706, 9.258, 18.421], [0.805, 7.975, 23.207], [8.488, 4.471, 23.248], [10.153, 4.59, 19.478], [9.934, 7.974, 21.732], [0.989, 0.92, 13.924], [1.925, 4.075, 18.335], [3.594, 8.043, 15.783], [0.805, 0.976, 23.207], [8.491, 0.97, 23.248], [10.251, 9.681, 17.636], [8.819, 6.224, 21.438], [3.248, 4.476, 23.245], [5.935, 0.86, 14.918], [3.468, 0.467, 18.025], [7.256, 6.208, 14.782], [8.536, 0.013, 15.72], [6.415, 7.213, 12.936], [4.43, 7.156, 13.394], [1.735, 1.678, 15.514], [6.868, 5.428, 11.94], [-0.004, 1.288, 16.065], [7.356, 10.361, 14.209], [0.579, 6.234, 12.912], [4.484, 4.56, 14.56], [0.416, 9.298, 15.076], [7.337, 4.215, 19.375], [8.744, 3.328, 11.72], [10.02, 1.651, 11.479], [8.064, 6.256, 18.04], [7.413, 3.786, 13.827], [1.777, 9.436, 13.301], [5.714, 3.056, 15.261], [2.197, 3.388, 15.812]]}, "run_times": ["melt and quench of 2 cells with the learned potential PET-MAD, 64 runs (164 atoms): 1,965 to 5,488 s each on 4 vCPUs (AMD EPYC, Intel Xeon).", "r²SCAN relaxation, 127 runs (164 atoms): 103 to 983 s each on 16 vCPUs (AMD EPYC, Intel Xeon).", "HSE06 single point, 4 runs (164 atoms): 441 to 606 s each on 16 vCPUs (AMD EPYC)."]}